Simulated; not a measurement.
{"formula": "La2Mg6Si3", "space_group": "P-62m", "property": "orbital make-up of the electronic states", "method": {"name": "r²SCAN, with Löwdin's projections of the states", "program": "our DFT code", "known_error": "In our tests on 61 crystals, our DFT code and VASP agreed within 0.05 eV on a centre and 1 point on a share nine times in ten, but another choice of orbitals often changes a share by 10 to 60% of itself, and typically moves a centre by 0.1 eV, or by 0.3 for an early metal's d and 0.7 for a metal's p."}, "notes": ["Our DFT code projects the states on free atoms' orbitals, made orthogonal by Löwdin's method, and our own script averages over energy, so counts and shares are approximate.", "A shell's centre is the mean energy of the middle 80% of its filled states, over all its element's atoms, and its marks are the means around their 10% and 90% points. Its count includes its share of the bonds, so a formally empty shell has one too.", "Energies are from the Fermi level, and states are counted down to −12 eV, or −17 for La 5d and Si 3p. A shell may have gaps between its marks, so its centre is a mean and needn't be a level. Weight in a distant band can pull a mark far out, and the centre too.", "Densities of states are of both spins, and are converged to about 5%, except beside narrow peaks and in dips. Those at the Fermi level are averaged over about 0.1 eV, so beside a steep edge they take in its tail.", "The d shell of La is wide enough to take in part of the neighbours' states, so its weight in the filled states and at the Fermi level can be too high.", "The f shell of La is empty in the free atom, so its count is mixed in from other states, and its weight in the filled states and at the Fermi level depends much on the projection."], "caution": "Some of these results are doubtful; see the notes after them.", "values": {"filled_shells": {"La 5d": {"electrons_per_atom": 2.5, "centre_eV": -2.09, "lower_mark_eV": -6.0, "upper_mark_eV": -0.6}, "La 4f": {"electrons_per_atom": 0.2, "centre_eV": -1.47, "lower_mark_eV": -3.8, "upper_mark_eV": -0.4}, "Si 3p": {"electrons_per_atom": 3.9, "centre_eV": -2.36, "lower_mark_eV": -4.2, "upper_mark_eV": -1.0}}, "states_at_the_fermi_level_per_eV_per_atom": 0.13, "mean_states_per_eV_per_atom_in_ranges_from_the_fermi_level": {"−1.5 to 0 eV": 0.38, "−0.3 to 0 eV": 0.091, "0 to 0.3 eV": 0.19, "0 to 1.5 eV": 0.52}, "shares_at_the_fermi_level_percent": {"La 5d": 35, "Si 3p": 14, "La 4f": 4, "the rest": 47}, "states_at_the_fermi_level_per_eV_per_atom_of_its_element": {"La 5d": 0.25, "La 4f": 0.03, "Si 3p": 0.066}}, "structure": {"cell": {"a": 8.214, "c": 4.352}, "sites": [["La", "2c", "1/3", "2/3", 0], ["Mg", "3f", 0.2056, 0, 0], ["Mg", "3g", 0.7071, 0, 0.5], ["Si", "3g", 0.3862, 0, 0.5]], "relaxed_in": "r²SCAN", "starting_structure": "a calculated one from the Open Quantum Materials Database"}, "ground_state": {"method": "r²SCAN", "program": "our DFT code", "energy_above_hull_meV_per_atom": 23, "magnetic_order": "none"}, "notes_on_the_results": {"notes": ["Within 1.5 eV of the Fermi level the density of states, per eV and atom and averaged over about 0.1 eV, is highest (1.34) at the upper end of that range. Within 1.5 eV of the Fermi level it is lowest (0.078) at −0.15 eV.", "The rest of the states lies in shells that aren't named, such as most elements' outer s, or in no orbital, as between the atoms. At the Fermi level it is so large that the named shells are a poor description. Most metals' empty p shells aren't projected on, so their neighbours' counts and shares take in part of that weight."]}, "run_times": {"this_property": ["Our DFT code, r²SCAN single point with density of states (11 atoms, 200 k-points, 1,215-point k-mesh for the density of states): 20 s on 16 vCPUs (AMD EPYC)."]}}